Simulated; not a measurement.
{"formula": "Ca3SiO", "space_group": "Pnma", "property": "point defect", "of": {"defect": "N on O's site"}, "method": {"name": "r²SCAN supercell at one k-point, searched from several starting structures in PBEsol, relaxed in VASP, given its energies by single points in our DFT code, corrected for its size, and set against HSE06's band edges", "program": "VASP 6.6.1 for the supercells' structures, with our DFT code for their energies, our DFT code for the band edges and the permittivity, and pydefect 0.10.1 for the correction", "known_error": "Twenty-four acceptors' levels were 0.26 eV from measured ones on average, and mostly too deep; formation energies were 0.5 eV off for Schottky and Frenkel pairs, nearly all in halides, and a like calculation of neutral oxygen vacancies was 0.8 eV off. All those tests but the oxygen vacancies' had VASP's energies for the supercells, and not our DFT code's. The cells weren't relaxed again in our DFT code, which would usually change the energies only slightly."}, "notes": ["Charges from +1 to −1 were calculated, in a supercell of 80 atoms whose images lie 13.3 Å apart. There, at one mean-value k-point, away from Γ, VASP relaxed eight defect structures with PBEsol, and then, with r²SCAN, the best at each charge that the defect held. A relaxation stops, often at its first step in the second functional, once it is predicted to gain under 4 meV more in the first or 8 meV in the second, and that gain is counted. One that runs out of steps may have up to 50 meV left. The size correction (after Kumagai and Oba) uses a static permittivity of 28 to 32 by axis, from our DFT code's perturbation theory with r²SCAN. That functional gives this crystal a direct gap of only 0.33 eV, so the permittivity is a rough one, from a coarse k-mesh that avoids the points of high symmetry.", "N₂ and O₂ are taken as no richer than at 1000 K and 1 bar, and all else is at 0 K.", "Only the nearest neighbours are listed, so longer bonds may be left out."], "caution": "Some of these results are doubtful; see the notes after them.", "values": {"host_band_gap_eV": 0.61, "stable_charges": [0, -1], "transition_levels": [{"charges": "0/-1", "above_valence_band_eV": 0.0, "below_conduction_band_eV": 0.61, "kind": "shallow acceptor"}], "formation_energy_with_fermi_level_at_valence_band_top_eV": {"0": -0.13, "-1": -0.13}, "formation_energy_with_fermi_level_in_mid_gap_eV": -0.44, "growth_for_these_energies": {"favours_the_defect": "most", "chemical_potentials_from_elements_at_0_K_eV": {"N": -2.35, "O": -6.39}, "in_equilibrium_with": ["solid Ca₂Si from the Materials Project", "solid Ca₂N from the Materials Project", "solid Ca₅Si₂N₆ from the Materials Project"]}}, "structure": {"cell": {"a": 6.638, "b": 9.396, "c": 6.656}, "sites": [["Ca", "4c", -0.0016, 0.25, 0.035], ["Ca", "8d", 0.2366, 0.5177, 0.2634], ["Si", "4c", 0.0055, 0.25, 0.5009], ["O", "4a", 0, 0, 0]], "relaxed_in": "r²SCAN", "starting_structure": "a measured one from the Crystallography Open Database"}, "ground_state": {"method": "r²SCAN", "program": "our DFT code", "energy_above_hull_meV_per_atom": 0, "magnetic_order": "none"}, "notes_on_the_results": {"notes": ["Its formation energy is below zero at every Fermi level, so either the crystal takes up this defect in bulk, or a competing phase that would limit it isn't listed.", "Aligned by the mean electrostatic potential, HSE06's valence-band top lies 0.17 eV below r²SCAN's, and its conduction-band bottom 0.11 eV above r²SCAN's, whose gap is 0.33 eV with the supercell's settings. Unless it is said below, a deep level stays put while those edges move, so its depth changes by that edge's shift.", "The formation energies and levels are from single points in our DFT code with r²SCAN, at the same k-point, on the structures that VASP relaxed: the perfect cell's and the defect's at a charge of −1. The elements' energies are our DFT code's too, as the chemical potentials are. The structures, the spins, the orbitals that decide which states count and the band masses are VASP's. So are r²SCAN's own gap and band edges above.", "The level (0/−1) is shallow: no deeper state of its hole was found by a search that began in PBEsol, and a hydrogen-like model with a calculated band mass of 0.18 free-electron masses binds it by under 0.01 eV.", "At a charge of −1, it has 6 Ca at 2.33 Å, where O had 6 Ca at 2.36 Å.", "The remaining notes are on the crystal's structure and ground state.", "In r²SCAN, a gap as narrow as this crystal's is often half the real one, or less."]}, "run_times": {"this_property": ["Our DFT code, r²SCAN single point, 3 runs: from 11 s (20 atoms, 24 k-points) to 54 s (80 atoms, 1 k-point, charged cell) on 4 vCPUs, summing to 1.7 min.", "Our DFT code, HSE06 single point (20 atoms, 32 k-points): 1.8 min on 16 vCPUs (AMD EPYC).", "Our DFT code, r²SCAN single point with band energies (20 atoms, 54 k-points, bands at 4 k-points): 20 s on 4 vCPUs (AMD EPYC).", "Our DFT code, r²SCAN DFPT permittivity and Born charges with their ground state (20 atoms, 24 k-points): 2.4 min on 16 vCPUs (AMD EPYC).", "Our DFT code, r²SCAN DFPT Γ-point phonons with their ground state (20 atoms, 24 k-points): 23 min on 16 vCPUs (AMD EPYC).", "pydefect, finite-size charge corrections, 7 runs: 2 to 4 s each on 4 vCPUs, summing to 16 s.", "Its runs, timed or not, include those on the perfect crystal, and any on an element, but not those behind its hull of competing phases."]}}